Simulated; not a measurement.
{"guest": "Br", "face": "δ-Ni₂Si(100)", "about": "Br in place of Si, from the face inwards. That bears on whether it gathers at the face of a growing film of Ni2Si, or is buried in it. The face was cut from the crystal with a = 5.02, b = 3.71, c = 7.04 Å, with Ni outermost.", "method": "Plane-wave PAW DFT in VASP 6.6.1, with its usual datasets at 450 eV. rev-vdW-DF2 made the structures, from the proposals of the learned potential PET-MAD. RPBE, BEEF-vdW and r²SCAN+rVV10 are single points on those, with all lengths scaled to each one's own lattice. The face is an ideal one, in a small cell with no other defect, and energies are electronic unless they say otherwise. The slab is Ni40Si20, 11.9 Å thick with its lowest 24 atoms held, in a cell of 0.52 nm² by 25.6 Å. Its k-mesh is 3×3 for structures and 4×5 shifted for energies, which are extrapolated from a Gaussian smearing of 0.2 eV, and have a dipole correction. The slab's runs have no spin, and each state was tested for a magnet from one start in rev-vdW-DF2. As the clean slab relaxed, an atom moved by 0.44 Å from the ideal cut. Against rev-vdW-DF2's, lengths are +1.2% in RPBE, +0.7% in BEEF-vdW, -0.9% in r²SCAN+rVV10. The guest is counted from HBr less ½ H2, in the gas, and the atom that it replaces from solid Si, which needn't be in equilibrium with this compound.", "search": "One Si atom was replaced in each of 3 of its planes. At each site, PET-MAD relaxed 32 starts up to 1.5 Å off the site, and DFT the lowest one or two that stayed within 2.4 Å of it and left the other atoms on theirs. Any structure in which whole planes of the film had slid was set aside, even if lower, since these values are for the unfaulted film. The guest may be lower between the atoms, on top of the face, or where a neighbour has filled the site, none of which is sought here, and nor is any barrier.", "known_errors": ["Our check against measurements, mostly quoted ones, had only lone atoms in pure metals, with no halogen and only two on a lattice site. It added the interstitials' zero-point energies. For the deepest H's energy against the enthalpy of solution in the bulk, in 14 cases (H), rev-vdW-DF2 was off by a mean 0.11 eV (24% of their mean size), and by 21% in the changes between them, which met our mark. The first figure is 42% in RPBE, 52% in BEEF-vdW and 23% in r²SCAN+rVV10. For the face's state against the deepest, beside the enthalpy of segregation, in 15 cases (C, S, Si and H), rev-vdW-DF2 was off by a mean 0.29 eV (23% of their mean size), and by 56% in the changes between them, which missed our mark. The first figure is 25% in RPBE, 25% in BEEF-vdW and 30% in r²SCAN+rVV10. Those on a lattice site were off by 0.70 eV (50%) and 0.75 eV (79%), against measurements that we had marked beforehand as weak.", "In random samples, the differences between a case's states and tops moved by a mean 0.01 eV (1% of their mean size) and at most 0.10 eV, in 174 cases, with two more k-points each way in rev-vdW-DF2. Lone atoms' formation energies then moved by a mean 0.01 eV (1% of their mean size) and at most 0.14 eV, in 171 cases. The Bader charges' grid wasn't tested.", "Our DFT code, a second code with its own datasets, differed on the energies between states and tops by a mean 0.02 eV (1% of their mean size) and at most 0.14 eV, in 122 cases, and in r²SCAN+rVV10 by a mean 0.02 eV (1% of their mean size) and at most 0.15 eV, in 122 cases. It didn't repeat the formation energies.", "On lattice sites, a larger slab moved those differences in rev-vdW-DF2 by a mean 0.11 eV (13% of their mean size) and at most 0.53 eV, in 18 cases, and the formation energies by a mean 0.09 eV (5% of their mean size) and at most 0.59 eV, in 20 cases.", "Between the atoms, a larger slab moved those differences in rev-vdW-DF2 by a mean 0.08 eV (4% of their mean size) and at most 0.37 eV, in 9 cases, and the formation energies by a mean 0.05 eV (4% of their mean size) and at most 0.20 eV, in 9 cases.", "With three times the starts, on the same potential, 1 of 119 states and 1 of 15 tops were new or over 0.05 eV lower."], "sites": [{"site_under_the_outermost_atoms_Å": 0.6, "the_guest_lies": "beside or over the vacancy, rather than in it", "formation_energy_eV": {"rev-vdW-DF2": 0.2, "RPBE": 0.67, "BEEF-vdW": 0.29, "r²SCAN+rVV10": 0.14, "range": "0.53 eV, 163% of their mean size", "signs": "agree"}, "in_rev-vdW-DF2": {"move_off_the_site_Å": 1.48, "height_over_the_clean_face's_outermost_atoms_Å": 0.87, "nearest_neighbours_Å": {"Ni": [2.41, 2.41, 2.56, 2.56]}, "bader_charge_e": -0.37, "largest_move_of_a_film_atom_Å": 0.19, "it_and_its_neighbours_Å": "Br 0.00 0.00 0.87; Ni -2.01 0.98 -0.04; Ni -0.32 -2.21 -0.04; Ni 1.81 -0.95 -0.67; Ni 0.24 2.03 -0.67"}}, {"site_under_the_outermost_atoms_Å": 3.1, "the_guest_lies": "in the site", "formation_energy_eV": {"rev-vdW-DF2": 4.07, "RPBE": 4.65, "BEEF-vdW": 4.35, "r²SCAN+rVV10": 4.56, "range": "0.58 eV, 13% of their mean size", "signs": "agree"}, "in_rev-vdW-DF2": {"move_off_the_site_Å": 0.17, "height_over_the_clean_face's_outermost_atoms_Å": -2.92, "nearest_neighbours_Å": {"Ni": [2.36, 2.41, 2.41, 2.43, 2.47, 2.47, 2.52, 2.61, 2.83, 2.83]}, "bader_charge_e": -0.32, "largest_move_of_a_film_atom_Å": 0.29, "it_and_its_neighbours_Å": "Br 0.00 0.00 -2.92; Ni -2.01 -1.06 -2.30; Ni -1.91 1.14 -3.84; Ni -0.13 -2.22 -3.84; Ni 2.15 1.13 -2.87; Ni 1.68 -1.28 -1.64; Ni -0.11 2.11 -1.64; Ni -0.22 -0.12 -0.41; Ni -0.26 -0.14 -5.51; Ni 0.39 2.39 -4.39; Ni 2.19 -1.03 -4.39"}}, {"site_under_the_outermost_atoms_Å": 3.5, "outcome": "No minimum was found with the guest on that site. DFT's starts ended 2 with one of the film's atoms moved by over 1.5 Å."}], "doubts": ["Some of these results are doubtful; see the notes after them."], "notes_on_the_results": {"doubts": ["The clean slab may be a magnet, as its test with spin gave no usable energy."]}, "run_times": ["rev-vdW-DF2 single points on a crystal at several volumes in VASP, 2 runs (2 to 12 atoms): 395 to 1,033 s each on 16 vCPUs (AMD EPYC).", "RPBE single points on a crystal at several volumes in VASP, 2 runs (2 to 12 atoms): 23 to 621 s each on 16 vCPUs (AMD EPYC).", "BEEF-vdW single points on a crystal at several volumes in VASP, 2 runs (2 to 12 atoms): 395 to 1,097 s each on 16 vCPUs (AMD EPYC).", "r²SCAN+rVV10 single points on a crystal at several volumes in VASP, 2 runs (2 to 12 atoms): 367 to 1,146 s each on 16 vCPUs (AMD EPYC).", "a search with the learned potential PET-MAD, 4 runs (60 atoms): 36 to 102 s each on 16 vCPUs (AMD EPYC, Intel Xeon).", "rev-vdW-DF2 relaxation of a slab in VASP, with the learned potential PET-MAD choosing the steps, 6 runs (60 atoms): 646 to 1,865 s each on 16 vCPUs (AMD EPYC).", "rev-vdW-DF2 single point on a slab in VASP, with Bader's charges by critic2, 3 runs (60 atoms): 460 to 896 s each on 16 vCPUs (AMD EPYC).", "RPBE, BEEF-vdW and r²SCAN+rVV10 single points on a slab in VASP, 3 runs (60 atoms): 3,276 to 4,480 s each on 16 vCPUs (AMD EPYC, Intel Xeon).", "rev-vdW-DF2 test for spin in VASP, 3 runs (60 atoms): 4,990 to 6,405 s each on 16 vCPUs (AMD EPYC).", "rev-vdW-DF2 relaxation of a molecule, and its single points in four functionals, in VASP, 2 runs (2 atoms): 132 to 145 s each on 16 vCPUs (AMD EPYC)."]}